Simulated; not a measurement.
{"formula": "MnNi5Zn4", "space_group": "P4/mmm", "property": "magnetic ground state among collinear orders", "method": {"name": "r²SCAN", "program": "dft", "known_error": "On metals of V to Ni other than oxides and halides in our tests, it told rightly whether a magnet has a net moment or is an antiferromagnet in 82 of 96, made strong magnets' net moments 14% too large on average, and gave moments to 13 of 22 that have no magnetic order. Its competing phases and elements may have used any of our builds. Put on one zero, their energies agreed within 0.13 meV per atom in nine of ten, but about one magnetic run in fifty ended in another state."}, "notes": ["The moments are spins alone, and a site's is that within a sphere whose radius is about 0.4 of its atom's shortest bond.", "A label such as Ni1 counts that element's sites, in the structure's order.", "The polarisation is averaged over about 0.1 eV.", "Moments that are too large can reverse the polarisation's sign, as they do in iron.", "In our tests r²SCAN made most magnetic metals' net moments too large, a few by over half. A weak moment can be several times too large, and even a large one may not be real."], "caution": "Some of these results are doubtful; see the notes after them.", "structure": {"cell": {"a": 2.874, "c": 14.209}, "sites": [["Mn", "1a", 0, 0, 0], ["Ni", "1d", 0.5, 0.5, 0.5], ["Ni", "2h", 0.5, 0.5, 0.1019], ["Ni", "2h", 0.5, 0.5, 0.3022], ["Zn", "2g", 0, 0, 0.2025], ["Zn", "2g", 0, 0, 0.401]], "relaxed_in": "r²SCAN", "starting_structure": "a calculated one from the Alexandria database"}, "values": {"magnetic_order": "ferromagnetic", "kind_of_order_is_decided_in_this_method": false, "net_moment_μB_per_formula_unit": 5.54, "magnetisation_T": 0.55, "site_moments_μB": {"Mn": 3.66, "Ni1": 0.19, "Ni2": 0.7, "Ni3": 0.21}, "spin_polarisation_at_fermi_level_percent": 1, "list_of_orders": [{"order": "spins opposed in none of the Mn–Mn pairs at 2.87 Å and all at 14.26 Å", "energy_meV_per_magnetic_atom": -2.4}, {"order": "parallel spins", "energy_meV_per_magnetic_atom": 0}, {"order": "spins opposed in none of the Mn–Mn pairs at 2.87 Å and half at 14.26 Å", "energy_meV_per_magnetic_atom": 2.5}, {"order": "spins opposed in 1/4 of the Mn–Mn pairs at 2.87 Å and none at 14.26 Å", "energy_meV_per_magnetic_atom": 50}, {"order": "spins opposed in all of the Mn–Mn pairs at 2.87 Å and none at 14.26 Å", "energy_meV_per_magnetic_atom": 72}]}, "ground_state": {"method": "r²SCAN", "program": "dft", "energy_above_hull_meV_per_atom": 16}, "notes_on_the_results": {"notes": ["By their coarse meshes of k-points, the list's energies can be several meV off.", "The magnetic order is undecided, since the lowest states are too close to rank with confidence. One of them has opposed spins and no net moment, and the values are for another.", "This is the lowest state found from 11 collinear starts. The list's distances and energies, per magnetic atom, are from rougher runs with fewer k-points, on the structure relaxed from parallel spins. With the full k-points, and relaxed only where that promised a gain, the best other state lies 3.5 meV per magnetic atom higher. The list leaves out further states, from +52 up. The atoms that count as magnetic here are all of the Mn and 2/5 of the Ni."]}}